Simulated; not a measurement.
{"formula": "CdO", "space_group": "Fm-3m", "property": "barrier to an ion's migration", "of": {"ion": "Cd", "charge": 2, "mechanism": "vacancy", "path": "the easiest"}, "method": {"name": "HSE06 in a supercell, on paths from nudged elastic bands in the learned potential PET-MAD", "program": "The DFT code, with UPET 0.3.1 and ASE 3.30 for the paths", "known_error": "In our tests on 21 barriers of charged defects in insulators, nearly all of them vacancies, HSE06 missed the measured one by 0.16 eV on average and was too low in 17, where r²SCAN missed by 0.13 eV."}, "notes": ["The barrier is the least energy, above the lowest form of one isolated vacancy, at which the hops that were found join into an endless path. The energy to make the vacancy, its binding to other defects, and zero-point motion are left out.", "The potential's own values, the neighbours at the saddle and the size corrections come from structures that the learned potential PET-MAD relaxed and DFT didn't. The potential was trained on r²SCAN, and has no notion of charge.", "Each energy has its own size correction, for the strain between the defect and its periodic copies, which the potential finds in a cell of 324 atoms. By a sum over point charges, the charge's interaction with its copies makes the barrier too high by about 1.0 eV divided by the static permittivity, which wasn't calculated.", "HSE06 samples the supercell's whole zone with a mesh of 8 k-points.", "Fixed settings of the search for hops, unless a run says otherwise: BFGS relaxes the defect's forms to 0.015 eV/Å or for 150 steps, whichever comes first. A band starts with 5 to 9 images between its ends, and has springs of 1 eV/Å² and the improved tangent. FIRE moves it to 0.3 eV/Å or for 25 steps, and then, with its top image climbing and looser limits for the others, to 0.04 eV/Å or for 80 steps. A band that passes a resting place is split there. A top image that hasn't settled is then moved on its own, by BFGS. A hop is given up if its ends relax to other places, if over 0.12 eV/Å is left on its top image, or if an atom jumps over 2.2 Å between images. In a larger cell BFGS relaxes each form and saddle to 0.01 eV/Å or for 110 steps, with a saddle kept from moving along its band. Any band still running 120 minutes into the search is stopped, and so is any relaxation at 180 minutes.", "Fixed settings of DFT's correction of a hop: it takes up to 10 quasi-Newton steps, which start from the potential's force constants and move no atom over 0.2 Å. They end once the next is predicted to change the energy by under 0.02 eV, or 0.06 after the last that is allowed, and that change is added. A saddle whose first forces reach 0.15 eV/Å (rms) is also tested by a step off it, if any step is left. HSE06 takes its own such steps after the semilocal functional's, from that one's geometry and force constants wherever it has settled the cell.", "The remaining notes are on the crystal's structure and ground state.", "The gap of an oxide of Zn, Cd, In or tetravalent Sn in r²SCAN is often half the real one."], "caution": "Some of these results are doubtful; see the notes after them.", "structure": {"cell": {"a": 4.706}, "sites": [["Cd", "4a", 0, 0, 0], ["O", "4b", 0.5, 0.5, 0.5]], "relaxed_in": "r²SCAN", "starting_structure": "a measured one from the Crystallography Open Database"}, "values": {"barrier_eV": 1.08, "path_crosses_the_crystal": "in all three directions", "hops_calculated_in_DFT": [{"between": "two Cd sites", "length_Å": 3.33, "direction": "along ⟨110⟩", "saddle_above_the_lowest_form_eV": 1.08}], "neighbours_of_the_moving_ion": {"at_the_limiting_saddle": "2 O at 2.01 Å, 4 more O at 2.87 Å and 4 Cd at 2.98 Å", "nearest_other_atom_there": "Cd at 3.76 Å", "nearest_O_there_had_they_not_moved": "1.66 Å", "nearest_O_when_it_is_on_its_lattice_site": "6 at 2.35 Å"}, "size_correction_in_the_barrier_eV": -0.07, "by_the_learned_potential_alone": {"barrier_eV": 1.11, "energies_along_the_limiting_hop_without_size_correction_eV": [0.0, 0.38, 0.95, 1.18, 0.99, 0.41, 0.0], "limiting_hop_bows_by_Å": 0.0}}, "ground_state": {"method": "r²SCAN", "program": "dft", "energy_above_hull_meV_per_atom": 0, "magnetic_order": "none"}, "notes_on_the_results": {"notes": ["The supercell has 54 atoms and repeats every 10.0 Å, with the crystal's lattice held. The vacancy is made by removing Cd²⁺, against a uniform background charge, so no polaron goes with it. The lattice is r²SCAN's, and HSE06's own could give another barrier. The potential has no notion of charge, so its own energies may be those of another charge.", "For the vacancy and the saddle, DFT's energy is that of a structure which the potential relaxed and DFT didn't, since DFT's forces on it were already small.", "For comparison, r²SCAN by the DFT code puts the limiting saddle 1.14 eV above the same form of the vacancy, with the same correction for the cell's size, where HSE06 has 1.08. The semilocal functional's forces were already small for the vacancy and the saddle, which it left as the potential had relaxed them.", "On the vacancy and the saddle as the potential had relaxed them, HSE06 found forces of 0.04 and 0.07 eV/Å (rms), so small that the gain from relaxing was only estimated.", "In the supercell the potential has 1.18 eV for the saddle that limits its own easiest path, and on the same structures, with no atom moved, a second potential, PET-OMat, has 1.20 eV.", "The search follows a limited number of forms and hops, and can miss a lower path. Of 2 candidate hops, 1 was followed to a saddle.", "The remaining notes are on the crystal's structure and ground state.", "Learned potentials relaxed some other structures of this formula and put them higher, and DFT didn't calculate them, so one may still be lower."]}, "run_times": {"this_property": ["HSE06 single point, 3 runs: from 7 s (2 atoms, 12×12×12 k-mesh) to 51 s (53 atoms, 2×2×2 k-mesh, charged cell) on 16 vCPUs, summing to 82 s.", "r²SCAN single point (2 atoms, 12×12×12 k-mesh): 5 s on 4 vCPUs (AMD EPYC).", "r²SCAN single point, 2 runs (53 atoms, 5×5×5 k-mesh, charged cell): 21 s to 2.4 min each on 16 vCPUs.", "The learned potential PET-MAD, relaxations and nudged elastic bands for a vacancy's hops (53 atoms, at least 1 path, minima and saddles relaxed again with 323 atoms): 44 s on 16 vCPUs (Intel Xeon).", "The learned potential PET-MAD, finite-difference Hessian to precondition DFT's steps, 2 runs (53 atoms): 32 to 39 s each on 4 vCPUs (AMD EPYC).", "Together these used 82 vCPU-minutes."]}}